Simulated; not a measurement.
{"formula": "CePtSi", "space_group": "I4_1md", "property": "magnetic moments under pressure", "method": {"name": "r²SCAN, from cells of slightly less and more volume with the shape and atoms relaxed, at 0 K", "program": "dft", "known_error": "In our tests of r²SCAN on three strongly magnetic metals, the net moment's fall with pressure was within 12% of the measured one in two of them, but three times too small in YFe₂, and in 29 crystals whose d ln m/d ln V was 1 or more, another meta-GGA found no magnetic order in half, and typically differed by a factor of two in the rest."}, "notes": ["The values leave out spin–orbit coupling.", "The remaining notes are on the crystal's structure and ground state.", "r²SCAN leaves the 4f electron of trivalent Ce at the Fermi level, which can make an insulator a metal. A partly filled 4f shell has several states in r²SCAN, and a calculation can end in one that is up to 0.1 eV per atom above the lowest.", "r²SCAN can give a metal moments that are too large, or that the real one lacks, and can choose the wrong order."], "caution": "Some of these results are doubtful; see the notes after them.", "structure": {"cell": {"a": 4.195, "c": 14.569}, "sites": [["Ce", "4a", 0, 0, 0], ["Pt", "4a", 0, 0, 0.4127], ["Si", "4a", 0, 0, 0.5799]], "relaxed_in": "r²SCAN", "starting_structure": "a calculated one from the Materials Project"}, "values": {"log_moment_slope_with_log_volume": null, "hydrostatic_bulk_modulus_GPa": null}, "ground_state": {"method": "r²SCAN", "program": "dft", "energy_above_hull_meV_per_atom": 0, "magnetic_order": "antiferromagnetic", "kind_of_order_is_decided_in_this_method": false}, "notes_on_the_results": {"notes": ["The moments end in another state, even with no strain, so the numbers that follow may be far off, and don't count as results. With 2% less and more volume (steps of 0.02 in ln V), and the shape and atoms relaxed, in the same magnetic order, the pressure changes by +2.12 and −2.03 GPa, which is a bulk modulus of 104 GPa. Each 1% of volume changes a by 0.44% and c by 0.13%. The integral of the spin density's size, which is 0.33 μB per atom, changes by −4.20% when squeezed and by +3.17% when stretched, but some spins turn over, so no slope is given.", "Its elastic constants didn't settle whether the structure is mechanically stable, and these results are for it with its symmetry kept.", "The remaining notes are on the crystal's structure and ground state.", "The magnetic order is undecided, since the lowest states are too close to rank with confidence."]}, "run_times": {"this_property": ["r²SCAN relaxation in a fixed cell, with its SCF unconverged, 8 runs (24 atoms, 175 k-points, spin-polarised): 11 to 14 min each on 16 vCPUs (AMD EPYC), summing to 1.7 h.", "r²SCAN relaxation in a fixed cell, 9 runs (24 atoms, 175 k-points, spin-polarised): from 30 min (2 steps) to 51 min (5 steps) on 32 vCPUs (AMD EPYC), summing to 6.0 h.", "r²SCAN relaxation in a fixed cell, stopped by an error (24 atoms, 175 k-points, spin-polarised): 13 min on 16 vCPUs (AMD EPYC).", "Together these used 223 vCPU-hours."]}}